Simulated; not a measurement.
{"title": "Selective deposition: binding and first reactions of Ru(PhEt)(Et-chd) [(1-ethyl-1,4-cyclohexadiene)(ethylbenzene)ruthenium] on amorphous Al₂O₃ with 7.2 F per nm²", "notation": "A star marks what is bound to the surface. PhEt is ethylbenzene and Et-chd is 1-ethyl-1,4-cyclohexadiene.", "series": [{"series": "Selective deposition: Ru(PhEt)(Et-chd) [(1-ethyl-1,4-cyclohexadiene)(ethylbenzene)ruthenium] on each surface", "what_changes": "the surface"}, {"series": "Selective deposition: each precursor on amorphous Al₂O₃ with 7.2 F per nm²", "what_changes": "the precursor"}], "method": {"slab": "The slab was cut from a glass that the learned potential PET-MAD-S 1.6 quenched from the melt, and that r²SCAN+rVV10 relaxed to zero stress. Its lower part is held, and carries three split water molecules. That potential placed the water, and annealed the slab, and r²SCAN+rVV10 then chose among several forms. The top's F atoms took the places of the hydroxyls from four split water molecules. For this record DFT relaxed all but the 52 held atoms of the slab's 103 (Al₃₆H₆O₅₃F₈), in a periodic cell of 10.36 by 10.70 Å at 90° (1.11 nm²) that is 35 Å high.", "dft": "Plane-wave PAW DFT, with a cutoff of 570 eV (around which the plane waves fade out), the Γ point alone, Gaussian smearing of 0.01 eV and a dipole correction. Each gas is one molecule in a box, at the same cutoff. Structures were converged on r²SCAN+rVV10's own forces, to 0.03 eV/Å unless a doubt says otherwise, by our optimiser, in which a learned potential only chooses the next point. Each energy is then a single point with a search for lower electronic states, magnetic ones included. The values in HSE06-D3(BJ), optB88-vdW, rev-vdW-DF2 and ωB97M-V are such single points on r²SCAN+rVV10's structures, and not those methods' own minima or saddles. ωB97M-V was run only where r²SCAN+rVV10 gives the slab a gap of over 1.2 eV in all the states concerned.", "search_for_poses": "Poses of the whole molecule were proposed by the learned potential PET-MAD-S 1.6.0 and another learned potential, from 240 starts and by brief heating. DFT relaxed 7 of the lowest. The bound state is the lowest that stayed whole, of those and of the reactions' own starts, and a lower one may exist.", "search_for_reactions": "The sorts of reaction were chosen by rule, from the molecule's groups and the face's sites. Each was searched with the potential PET-MAD (PET-MAD-S 1.6, learned from r²SCAN without spin), with D3(BJ) added, from many docked starts at a few sites of each kind and from the lowest poses, by climbing from half-made bonds and by driving them. A second search with a learned potential proposed further paths. DFT followed the likeliest paths of the likeliest sorts, going by their tops and by how firmly their products are held. A product is its own path's, where one was joined, and a lower one may lie at another site. A saddle has a negative curvature in DFT, and was followed down on both sides. No barrier was searched for between the gas, the bound state and a path's own start. A lower path, or another reaction altogether, may exist.", "warnings": "The optimiser's points go through the program's interface for dynamics, which can warn of a trajectory's energy whenever the search jumps to an unrelated structure. A real change of electronic state at a given structure shows against its single point, and is then listed as a doubt.", "states": "All of these are r²SCAN+rVV10's, unless a key names another method. An atom's number is its place in the cell, and a bonded neighbour is any atom within about 1.3 times the sum of the covalent radii, which at a saddle can be a mere contact. Energies count from the surface before the step, with any arriving gas far away. An imaginary wavenumber is from DFT's curvature along a direction that the optimiser's model gave, so its size is a lower limit. A slab's gap and edges are those of the whole thin slab at its k-points, surface states and underside included, so they aren't the material's own. Where a molecule has no bound empty level, its LUMO is a state of its box. The dipole is the whole cell's, and is positive where its positive end is on top. Lists of vibrations hold the other atoms still, and so can give a smaller imaginary one. Positions are those of the molecule and the atoms that hold it, with the vacuum along +z."}, "known_errors": ["This method's transition states missed our check against measurements: r²SCAN+rVV10 put 18 of 19, mostly of small molecules on silicon and metals, lower against the gas than experiments do, and was off by 0.38 eV on average (76% of their mean size, or 3.7 decades in a rate at 250 °C), and rev-vdW-DF2 by 0.30 eV (59%). A second check judged r²SCAN+rVV10's mean errors by pass marks that we fixed beforehand. Its measurements are mostly of small molecules, and its desorptions mostly of weakly bound ones, near 200 K. The 55 free-energy barriers to desorption from metals were 22% off, mostly too high, which passes, but is no better than guessing one value for all (rev-vdW-DF2 was 30% off, mostly too low, and misses). Without Au and Ag r²SCAN+rVV10's error is 32%, which would miss. The 31 on bare oxides and graphite were 18% off, which passes (rev-vdW-DF2 was 29% off, and misses). The 20 prefactors of desorption were 1.5 decades off, mostly too high, which only just passes, but is no better than guessing one value for all. The 16 free-energy barriers to a first reaction on metals were 26% off, mostly too low, which misses (rev-vdW-DF2 was 26% off, mostly too low, and misses). The 14 free-energy barriers to a layer's decomposition on metals were 51% off, mostly too high, which misses, and is no better than guessing one value for all (rev-vdW-DF2 was 50% off, and misses). The worst was four times too high, in a perfect layer that left its fragments no free site, and 3 more layers gave no value. The 10 chances that a precursor reacts at a collision were 4.2 decades off, too high in 8, which misses, and is no better than guessing one value for all (rev-vdW-DF2 was 4.0 decades off, too high in 8, and misses). About half of those references are our estimates from the dose that saturates a face, whereas the calculation is for its best site. The 12 chances that H₂ or CH₄ reacts at a collision with a metal were 1.6 decades off, too high in 12, which passes (rev-vdW-DF2 was 1.0 decades off, too high in 10, and passes). The 43 full layers' densities were 27% off, which misses. On metals the outcome was right for 42 of 43 molecules that react on heating, and 18 of 27 that leave whole, which misses. Another 5 of its slowest cases hadn't ended. No rate was checked for a precursor of Mo, Ru or Hf, on a native oxide, or for any precursor on a layer.", "In r²SCAN+rVV10, 39 bound states moved by 0.02 eV on average (1% of the binding), and by 0.2 eV at most. The tops of 34 fastest reactions moved by 0.11 eV (11% of the barrier): four were lower by 0.1 to 0.5 eV, and three were higher, the worst by 0.8 and 1.2 eV. Once a slower reaction's top fell by 0.5 eV, which made it the fastest. Both searches share their potentials and their rules for sites, so they can miss the same path.", "Outside the rates, energies are electronic ones, extrapolated to no smearing, with no zero-point, thermal or entropy terms and no spin–orbit coupling. They hold for this slab and coverage, and the slab's size wasn't varied for this case.", "The face is one ideal slab, without steps, defects or impurities other than any that its description names, and it carries one such molecule in each cell.", "These are calculated steps on ideal slabs, and no forecast of whether or where a film grows, even where the methods agree. A rule that we built on such steps called 22 of 50 published cases of selective deposition rightly (44%), where always saying “no selectivity” gets 25.", "The fluorinated Al₂O₃ slab isn't in its lowest form. The values here count from the slab as it was prepared, unless they say otherwise."], "doubts": ["This is one patch of 1.1 nm² of one glass, whose sites differ from each other and from other patches'."], "binding": {"value": {"quantity": "adsorption energy, which is negative where it binds. With its sign turned it's the barrier to desorption, if none lies in the way of adsorption", "eV": {"r²SCAN+rVV10": -1.46, "HSE06-D3(BJ)": -1.57, "optB88-vdW": -1.65, "rev-vdW-DF2": -1.3, "ωB97M-V": -1.53}, "agreement": "The slab's 5 methods with dispersion agree on the sign, and span 0.35 eV, or 24% of r²SCAN+rVV10's value."}, "relaxed_poses_above_the_lowest_in_r²SCAN+rVV10_eV": "0.00, 0.11, 0.25, 0.55, 0.70, 0.88, 1.46. These are the relaxations' own energies, before any search for a lower magnetic state.", "held_by": "1 bond between its C and the face's Al", "shortest_distances_Å": {"its C to the face's Al": 2.07}, "its_most_stretched_bond": "Ru–C, by 5%", "states": {"the surface alone": {"bonded_neighbours_Å": {"Al89": "F71 1.79, O81 1.80, O78 1.88, O90 1.88, O56 1.88"}, "bader_charges_e": {"Al89": 2.6}, "gap_eV": {"r²SCAN+rVV10": 4.51, "HSE06-D3(BJ)": 5.56}, "band_edges_from_the_vacuum_eV": {"r²SCAN+rVV10": {"highest_filled": -8.38, "lowest_empty": -3.87}, "HSE06-D3(BJ)": {"highest_filled": -9.28, "lowest_empty": -3.71}}, "dipole_e_Å": -1.35}, "the free molecule": {"bonded_neighbours_Å": {"Ru104": "10 C at 2.15 to 2.27", "C128": "H139 1.08, C129 1.42, C127 1.51, Ru104 2.15", "H139": "C128 1.08"}, "bader_charges_e": {"Ru104": 0.64, "C128": -0.12, "H139": 0.0}, "homo_lumo_gap_eV": {"r²SCAN+rVV10": 3.07, "HSE06-D3(BJ)": 3.81}}, "the bound molecule": {"bonded_neighbours_Å": {"Al89": "F71 1.82, O81 1.85, O90 1.90, O78 1.97, O56 2.34, C128 2.07", "Ru104": "10 C at 2.08 to 2.30", "C128": "H139 1.12, C129 1.47, C127 1.54, Al89 2.07, Ru104 2.25", "H139": "C128 1.12"}, "bader_charges_e": {"Al89": 2.58, "Ru104": 0.7, "C128": -0.56, "H139": 0.02, "sum over the atoms from the gas": 0.1}, "gap_eV": {"r²SCAN+rVV10": 2.64, "HSE06-D3(BJ)": 3.29}, "dipole_e_Å": -0.16}}, "vibrations": {"method": "r²SCAN+rVV10, harmonic, with imaginary wavenumbers written as negative", "moving_atoms": "C16H22Ru", "zero_point_energy_less_the_reactants_eV": 0.04, "wavenumbers_per_cm": [3193, 3188, 3183, 3170, 3163, 3141, 3134, 3105, 3097, 3097, 3096, 3087, 3077, 3055, 3044, 3020, 3017, 3009, 3002, 2998, 2935, 2784, 1536, 1519, 1509, 1500, 1499, 1490, 1490, 1484, 1478, 1474, 1463, 1459, 1431, 1397, 1393, 1391, 1361, 1361, 1337, 1325, 1316, 1306, 1285, 1285, 1280, 1250, 1228, 1198, 1184, 1158, 1158, 1145, 1117, 1100, 1092, 1081, 1075, 1048, 1039, 1023, 1009, 1009, 988, 969, 965, 954, 949, 943, 934, 920, 888, 874, 865, 825, 807, 797, 782, 773, 754, 702, 654, 637, 625, 597, 566, 549, 498, 486, 448, 435, 415, 393, 379, 361, 351, 306, 280, 267, 259, 236, 229, 219, 196, 162, 126, 117, 115, 90, 76, 65, 56, 48, 31, 26, 21]}, "positions_Å": "O56 8.63 5.93 13.49; F71 9.02 6.74 15.87; O78 6.48 7.07 14.84; O81 6.13 4.65 15.04; Al89 7.60 5.64 15.58; O90 8.69 4.09 15.42; Ru104 5.43 5.33 19.07; C105 4.59 1.40 18.60; C106 3.84 2.54 17.92; C107 3.78 3.83 18.68; C108 3.54 5.03 17.95; C109 3.44 6.30 18.59; C110 3.60 6.40 19.97; C111 3.97 5.23 20.69; C112 4.03 3.95 20.06; H113 5.62 1.69 18.84; H114 4.10 1.07 19.52; H115 4.63 0.54 17.92; H116 2.81 2.24 17.70; H117 4.30 2.75 16.95; H118 3.45 4.95 16.87; H119 3.25 7.19 17.99; H120 3.55 7.36 20.47; H121 4.20 5.31 21.75; H122 4.29 3.08 20.65; C123 8.57 4.40 22.30; C124 7.18 4.55 21.68; C125 7.29 4.99 20.24; C126 7.22 6.34 19.86; C127 7.80 6.70 18.52; C128 7.06 5.73 17.58; C129 6.97 4.36 18.08; C130 7.90 4.04 19.23; H131 8.50 4.07 23.34; H132 9.17 3.67 21.75; H133 9.11 5.35 22.28; H134 6.60 5.28 22.25; H135 6.66 3.59 21.73; H136 7.01 7.11 20.60; H137 8.89 6.56 18.47; H138 7.60 7.73 18.23; H139 6.07 6.16 17.24; H140 6.65 3.55 17.42; H141 7.77 3.00 19.54; H142 8.97 4.20 19.03"}, "reactions": [{"sort": "loss of its Et-chd to the gas", "equation": "Ru(PhEt)(Et-chd) → Ru(PhEt)* + Et-chd (path 1 of 2)", "reacting_bonds": {"where_the_path's_search_began": "at an O atom bonded to three Al", "bonds_to_form": ["Ru104–O81"], "bonds_to_break": ["Ru104–C125", "Ru104–C126", "Ru104–C128", "Ru104–C129"]}, "outcome": "One saddle was found on the path.", "doubts": ["Some of these results are doubtful; see the notes after them."], "values": [{"quantity": "barrier, from the bound molecule to the highest saddle", "eV": {"r²SCAN+rVV10": 2.31, "HSE06-D3(BJ)": 2.21, "optB88-vdW": 2.06, "rev-vdW-DF2": 2.22, "ωB97M-V": 2.15}, "agreement": "The slab's 5 methods with dispersion span 0.25 eV, or 11% of r²SCAN+rVV10's value."}, {"quantity": "energy of the highest saddle, from the reactants apart", "eV": {"r²SCAN+rVV10": 0.85, "HSE06-D3(BJ)": 0.65, "optB88-vdW": 0.41, "rev-vdW-DF2": 0.92, "ωB97M-V": 0.62}, "agreement": "The slab's 5 methods with dispersion agree on the sign, and span 0.51 eV, or 60% of r²SCAN+rVV10's value."}, {"quantity": "reaction energy with all the products on the surface, from the reactants apart", "eV": {"r²SCAN+rVV10": 0.56, "HSE06-D3(BJ)": 0.31, "optB88-vdW": 0.12, "rev-vdW-DF2": 0.64, "ωB97M-V": 0.21}, "agreement": "The slab's 5 methods with dispersion agree on the sign, and span 0.52 eV, or 93% of r²SCAN+rVV10's value."}, {"quantity": "reaction energy with the by-product in the gas, from the reactants apart", "eV": {"r²SCAN+rVV10": 1.05, "HSE06-D3(BJ)": 0.87, "optB88-vdW": 0.79, "rev-vdW-DF2": 1.1, "ωB97M-V": 0.76}, "agreement": "The slab's 5 methods with dispersion agree on the sign, and span 0.34 eV, or 32% of r²SCAN+rVV10's value."}, {"quantity": "desorption energy of the by-product, which includes the surface's relaxation afterwards, with no barrier searched for", "eV": {"r²SCAN+rVV10": 0.49, "HSE06-D3(BJ)": 0.56, "optB88-vdW": 0.67, "rev-vdW-DF2": 0.46, "ωB97M-V": 0.55}, "agreement": "The slab's 5 methods with dispersion agree on the sign, and span 0.21 eV, or 43% of r²SCAN+rVV10's value."}], "states": [{"state": "the path's start", "is": "a minimum", "energy_eV": -0.29, "lengths_Å": {"Ru104–O81": 3.42, "Ru104–C125": 3.7, "Ru104–C126": 3.76, "Ru104–C128": 2.31, "Ru104–C129": 2.2}, "bonded_neighbours_Å": {"O81": "Al62 1.74, Al65 1.77, Al89 1.86", "Ru104": "8 C at 2.16 to 2.39, F100 2.32, Al89 2.57", "C125": "C126 1.33, C130 1.50, C124 1.50", "C126": "H136 1.09, C125 1.33, C127 1.50", "C128": "H139 1.08, C129 1.39, C127 1.50, Ru104 2.31", "C129": "H140 1.09, C128 1.39, C130 1.50, Ru104 2.20"}, "bader_charges_e": {"O81": -1.73, "Ru104": 0.2, "C125": -0.03, "C126": -0.05, "C128": -0.09, "C129": -0.1, "sum over the atoms from the gas": 0.21}, "gap_eV": {"r²SCAN+rVV10": 1.9, "HSE06-D3(BJ)": 2.86}, "dipole_e_Å": -0.3, "other_bonds_since_the_reactants": "Al89–Ru104 and F100–Ru104 formed, and O56–Al89 and Al84–F100 parted"}, {"state": "the saddle", "is": "a saddle", "energy_eV": 0.85, "lengths_Å": {"Ru104–O81": 2.91, "Ru104–C125": 4.95, "Ru104–C126": 5.0, "Ru104–C128": 3.73, "Ru104–C129": 3.62}, "angles_deg": {"C125–Ru104–O81": 142, "C126–Ru104–O81": 145, "C128–Ru104–O81": 116, "C129–Ru104–O81": 113}, "imaginary_wavenumber_per_cm": 64, "bonded_neighbours_Å": {"O81": "Al62 1.74, Al65 1.77, Al89 1.89", "Ru104": "C110 2.10, C108 2.10, C111 2.11, C109 2.12, C107 2.36, C112 2.40, F100 2.28, Al89 2.52", "C125": "C126 1.33, C130 1.50, C124 1.50", "C126": "H136 1.09, C125 1.33, C127 1.50", "C128": "H139 1.09, C129 1.33, C127 1.49", "C129": "H140 1.09, C128 1.33, C130 1.49"}, "bader_charges_e": {"O81": -1.72, "Ru104": 0.19, "C125": -0.03, "C126": -0.05, "C128": -0.04, "C129": -0.05}, "gap_eV": {"r²SCAN+rVV10": 1.49, "HSE06-D3(BJ)": 2.53}, "dipole_e_Å": -0.55, "other_bonds_since_the_reactants": "Al89–Ru104 and F100–Ru104 formed, and O56–Al89 and Al84–F100 parted"}, {"state": "the path's end", "is": "a minimum", "energy_eV": 0.56, "lengths_Å": {"Ru104–O81": 2.33, "Ru104–C125": 5.46, "Ru104–C126": 5.64, "Ru104–C128": 4.73, "Ru104–C129": 4.49}, "bonded_neighbours_Å": {"O81": "Al62 1.76, Al65 1.80, Al89 1.97, Ru104 2.33", "Ru104": "C109 2.11, C108 2.12, C110 2.12, C111 2.13, C112 2.35, C107 2.37, O81 2.33, F100 2.39", "C125": "C126 1.33, C130 1.50, C124 1.50", "C126": "H136 1.09, C125 1.33, C127 1.50", "C128": "H139 1.09, C129 1.33, C127 1.50", "C129": "H140 1.09, C128 1.33, C130 1.49"}, "bader_charges_e": {"O81": -1.68, "Ru104": 0.2, "C125": -0.04, "C126": -0.05, "C128": -0.04, "C129": -0.04}, "gap_eV": {"r²SCAN+rVV10": 1.73, "HSE06-D3(BJ)": 2.35}, "dipole_e_Å": -0.81, "other_bonds_since_the_reactants": "F100–Ru104 formed, and O56–Al89 and Al84–F100 parted"}, {"state": "the surface after the step", "is": "a minimum", "lengths_Å": {"Ru104–O81": 2.32}, "bonded_neighbours_Å": {"O81": "Al62 1.76, Al65 1.80, Al89 1.98, Ru104 2.32", "Ru104": "C108 2.11, C109 2.11, C110 2.12, C111 2.13, C112 2.38, C107 2.39, O81 2.32, F100 2.37"}, "bader_charges_e": {"O81": -1.68, "Ru104": 0.19}, "gap_eV": {"r²SCAN+rVV10": 1.75, "HSE06-D3(BJ)": 2.4}, "band_edges_from_the_vacuum_eV": {"r²SCAN+rVV10": {"highest_filled": -4.79, "lowest_empty": -3.03}, "HSE06-D3(BJ)": {"highest_filled": -5.25, "lowest_empty": -2.85}}, "dipole_e_Å": -0.83, "other_bonds_since_the_reactants": "F100–Ru104 formed, and O56–Al89 and Al84–F100 parted"}, {"state": "the leaving gas", "is": "a molecule of C₈H₁₂", "bonded_neighbours_Å": {"C125": "C126 1.33, C124 1.50, C130 1.50", "C126": "H136 1.09, C125 1.33, C127 1.50", "C128": "H139 1.09, C129 1.33, C127 1.49", "C129": "H140 1.09, C128 1.33, C130 1.49"}, "bader_charges_e": {"C125": -0.03, "C126": -0.04, "C128": -0.03, "C129": -0.03}, "homo_lumo_gap_eV": {"r²SCAN+rVV10": 5.22, "HSE06-D3(BJ)": 5.6}}], "vibrations_at_its_top": {"method": "r²SCAN+rVV10, harmonic, with imaginary wavenumbers written as negative", "moving_atoms": "C16H22FRu", "zero_point_energy_less_the_reactants_eV": 0.01, "wavenumbers_per_cm": [3194, 3185, 3163, 3159, 3149, 3141, 3125, 3114, 3108, 3105, 3094, 3093, 3048, 3032, 3024, 3020, 2990, 2988, 2985, 2961, 2956, 2949, 1732, 1679, 1554, 1501, 1498, 1494, 1489, 1485, 1473, 1472, 1456, 1449, 1439, 1419, 1415, 1400, 1400, 1395, 1388, 1367, 1361, 1342, 1327, 1307, 1291, 1275, 1221, 1207, 1195, 1188, 1175, 1156, 1137, 1104, 1093, 1092, 1074, 1046, 1042, 1022, 1007, 999, 984, 981, 972, 968, 957, 948, 936, 930, 910, 897, 881, 839, 836, 785, 775, 762, 737, 695, 633, 615, 571, 544, 541, 538, 493, 462, 456, 443, 413, 407, 383, 367, 314, 312, 264, 257, 230, 220, 187, 172, 162, 129, 114, 103, 87, 69, 68, 56, 49, 42, 39, 35, 32, 27, 17, -72]}, "positions_Å": {"the saddle": "Al62 6.64 3.18 14.20; Al65 5.16 5.95 14.39; O81 6.12 4.61 15.04; Al89 7.57 5.59 15.75; Ru104 6.87 4.38 17.85; C105 5.24 0.70 19.36; C106 4.55 1.86 18.65; C107 5.12 3.22 18.93; C108 4.79 4.29 18.01; C109 5.21 5.64 18.20; C110 6.22 5.89 19.15; C111 6.72 4.77 19.91; C112 6.05 3.50 19.92; H113 6.29 0.65 19.09; H114 5.15 0.78 20.44; H115 4.77 -0.24 19.06; H116 3.48 1.89 18.90; H117 4.58 1.70 17.57; H118 4.13 4.05 17.17; H119 4.83 6.43 17.56; H120 6.67 6.86 19.25; H121 7.57 4.92 20.56; H122 6.43 2.71 20.56; C123 12.92 3.63 21.72; C124 11.39 3.68 21.78; C125 10.80 4.69 20.84; C126 10.21 5.80 21.30; C127 9.63 6.87 20.42; C128 9.70 6.54 18.96; C129 10.28 5.43 18.50; C130 10.92 4.41 19.38; H131 13.31 2.88 22.41; H132 13.27 3.37 20.72; H133 13.34 4.59 21.98; H134 11.07 3.89 22.80; H135 10.99 2.68 21.52; H136 10.14 5.96 22.37; H137 10.15 7.83 20.60; H138 8.59 7.08 20.71; H139 9.28 7.26 18.27; H140 10.34 5.26 17.43; H141 10.51 3.41 19.16; H142 11.98 4.31 19.10", "the surface after the step": "Al62 6.63 3.17 14.19; Al65 5.14 5.91 14.42; O81 6.07 4.55 15.13; Al89 7.63 5.63 15.70; Ru104 6.44 4.40 17.42; C105 3.23 1.58 18.32; C106 3.16 3.09 18.12; C107 4.38 3.86 18.51; C108 4.56 5.19 17.97; C109 5.60 6.08 18.39; C110 6.64 5.54 19.20; C111 6.58 4.16 19.53; C112 5.41 3.36 19.29; H113 4.08 1.15 17.77; H114 3.33 1.31 19.37; H115 2.32 1.12 17.94; H116 2.31 3.49 18.68; H117 2.93 3.32 17.08; H118 3.81 5.56 17.28; H119 5.61 7.11 18.06; H120 7.50 6.14 19.48; H121 7.44 3.71 20.01; H122 5.39 2.33 19.63"}, "notes_on_the_results": {"doubts": ["At the path's start Ru104–C125 and Ru104–C126 parted already. No saddle was located for that, and one may lie higher.", "Another proposed path, which might be lower, came to nothing in DFT. The path has a hump, at which no saddle was found.", "In the saddle the molecule comes within 2.4 Å of its periodic image, so the values are those of a crowded layer.", "At the saddle none of the step's own bonds is clearly forming or breaking: each is either well beyond a bond's length or little changed by the unstable mode, in which H121 moves most. So it's either a very loose saddle or that of another motion on the way, such as a group's turning. Values that rest on it are this path's, and a better path may lie lower."]}}, {"sort": "loss of its Et-chd to the gas", "equation": "Ru(PhEt)(Et-chd) → Ru(PhEt)* + Et-chd (path 2 of 2)", "outcome": "DFT joined no sound path from the reactants to the product. A further search near the proposed top found a saddle.", "doubts": ["Some of these results are doubtful; see the notes after them."], "values": [{"quantity": "barrier, from the bound molecule to the highest saddle", "eV": {"r²SCAN+rVV10": 2.45, "HSE06-D3(BJ)": 2.41, "optB88-vdW": 2.19, "rev-vdW-DF2": 2.36}, "agreement": "The slab's 4 methods with dispersion span 0.26 eV, or 11% of r²SCAN+rVV10's value."}, {"quantity": "energy of the highest saddle, from the reactants apart", "eV": {"r²SCAN+rVV10": 0.99, "HSE06-D3(BJ)": 0.85, "optB88-vdW": 0.55, "rev-vdW-DF2": 1.06}, "agreement": "The slab's 4 methods with dispersion agree on the sign, and span 0.51 eV, or 52% of r²SCAN+rVV10's value."}, {"quantity": "reaction energy with the by-product in the gas, from the reactants apart", "eV": {"r²SCAN+rVV10": 1.2, "HSE06-D3(BJ)": 0.88, "optB88-vdW": 1.1, "rev-vdW-DF2": 1.36}, "agreement": "The slab's 4 methods with dispersion agree on the sign, and span 0.48 eV, or 40% of r²SCAN+rVV10's value."}], "states": [{"state": "the saddle", "lengths_Å": {"Ru104–O81": 2.66, "Ru104–C125": 3.33, "Ru104–C126": 2.48, "Ru104–C128": 4.54, "Ru104–C129": 5.05}, "imaginary_wavenumber_per_cm": 44, "bonded_neighbours_Å": {"O81": "Al62 1.77, Al65 1.78, Al89 1.89", "Ru104": "H136 1.95, C107 2.16, C109 2.17, C108 2.17, C110 2.17, C112 2.26, C111 2.34, C126 2.48, Al89 2.53", "C125": "C126 1.34, C124 1.50, C130 1.50", "C126": "H136 1.14, C125 1.34, C127 1.50, Ru104 2.48", "C128": "H139 1.09, C129 1.33, C127 1.49", "C129": "H140 1.09, C128 1.33, C130 1.49"}, "bader_charges_e": {"O81": -1.7, "Ru104": 0.1, "C125": -0.01, "C126": -0.1, "C128": -0.03, "C129": -0.04}, "gap_eV": {"r²SCAN+rVV10": 1.4, "HSE06-D3(BJ)": 2.46}, "dipole_e_Å": -0.3}, {"state": "the surface after the step", "is": "a minimum", "lengths_Å": {"Ru104–O81": 2.2}, "bonded_neighbours_Å": {"O81": "Al62 1.73, Al89 1.78, Al65 1.91, Ru104 2.20", "Ru104": "C107 2.13, C112 2.17, C111 2.17, C108 2.19, C110 2.22, C109 2.35, O81 2.20, O69 2.27"}, "bader_charges_e": {"O81": -1.68, "Ru104": 0.23}, "gap_eV": {"r²SCAN+rVV10": 0.94, "HSE06-D3(BJ)": 1.59}, "band_edges_from_the_vacuum_eV": {"r²SCAN+rVV10": {"highest_filled": -4.2, "lowest_empty": -3.26}, "HSE06-D3(BJ)": {"highest_filled": -4.69, "lowest_empty": -3.11}}, "dipole_e_Å": -0.98, "other_bonds_since_the_reactants": "O69–Ru104 formed"}], "notes_on_the_results": {"doubts": ["Its saddle is that of one stage of the reaction, and wasn't joined to the reactants and the product, so a higher one may lie on the way."]}}], "rates": {"about": "Rates are by transition-state theory, from each named method's energies on r²SCAN+rVV10's structures, with a value for each temperature. The spread is the range of the methods' logarithms. rev-vdW-DF2 and optB88-vdW are close kin, so their agreement shows little. Gases are ideal, with their translation, rigid rotation, symmetry number and spin. Calculated vibrations are r²SCAN+rVV10's harmonic ones, of the whole molecule and of the surface's light atoms that it engages. A small imaginary one counts as real, and any under 50 cm⁻¹ is raised to that. Estimated vibrations come from a rule of ours, which turns a gas's rigid motions into soft vibrations and is fitted to calculated ones, so their prefactors are only typical ones. On 919 calculated states, most of them outside that fit, it misses the free energy's thermal part by 12% on average (about 13-fold in a rate at 280 °C), and by far more with bulky ligands, so it's shifted to match a like calculated state where there is one. Every site is taken to cover 0.2 nm², to match the calculated one, to ignore its neighbours and to trap each molecule that strikes it while it's empty. Desorption follows from that by detailed balance. “At once” marks a constant over kT/h, about 10¹³ s⁻¹, where this theory fails and no spread is given. A reaction's rate is how fast an unreacted site is converted for good, if that were its only reaction. A product can fall back until its by-product leaves, or until a further step uses it up, which is assumed to take a second. Only the time that a site spends unreacted is counted, so a rate can exceed that step's. The rate includes the wait for a molecule, so it can't exceed the collisions, and methods that all reach that limit may still differ on the barrier. Tunnelling, other conformers and a weakly bound molecule's free gliding are left out, so the spread isn't the whole error. These are single steps on an ideal face, and not rates of growth.", "celsius": [150, 250, 350, 450], "gas_pressure_Pa": 10, "log10_collisions_with_a_site_per_second": [4.2, 4.1, 4.1, 4.0], "the_whole_molecule": {"vibrations": "calculated", "entropy_of_adsorption_J_per_mol_K_at_250_C_and_1_bar": -211, "desorption": {"log10_prefactor_per_second_at_250_C": 18.9, "arrhenius_activation_energy_eV_at_250_C": {"r²SCAN+rVV10": 1.34, "rev-vdW-DF2": 1.18, "optB88-vdW": 1.53, "HSE06-D3(BJ)": 1.45, "ωB97M-V": 1.41}, "log10_rate_constant_per_second": {"r²SCAN+rVV10": [3.0, 6.0, 8.1, 9.6], "rev-vdW-DF2": [4.8, 7.5, 9.4, 10.6], "optB88-vdW": [0.7, 4.2, 6.6, 8.3], "HSE06-D3(BJ)": [1.7, 5.0, 7.2, 8.8], "ωB97M-V": [2.1, 5.4, 7.5, 9.1], "spread": [4.1, 3.3, 2.8, 2.3]}}, "log10_share_of_sites_taken_if_it_did_not_react": {"r²SCAN+rVV10": [0.0, -1.9, -4.0, -5.5], "rev-vdW-DF2": [-0.8, -3.4, -5.3, -6.6], "optB88-vdW": [0.0, -0.4, -2.5, -4.2], "HSE06-D3(BJ)": [0.0, -0.9, -3.1, -4.8], "ωB97M-V": [0.0, -1.3, -3.4, -5.0], "spread": [0.8, 3.0, 2.8, 2.4]}}, "reactions": [{"equation": "Ru(PhEt)(Et-chd) → Ru(PhEt)* + Et-chd (path 1 of 2)", "vibrations": "calculated", "over_its_transition_state_from_the_bound_molecule": {"log10_prefactor_per_second_at_250_C": 15.6, "arrhenius_activation_energy_eV_at_250_C": {"r²SCAN+rVV10": 2.34, "rev-vdW-DF2": 2.25, "optB88-vdW": 2.09, "HSE06-D3(BJ)": 2.24, "ωB97M-V": 2.18}, "log10_rate_constant_per_second": {"r²SCAN+rVV10": [-12.3, -6.9, -3.3, -0.7], "rev-vdW-DF2": [-11.2, -6.1, -2.6, -0.1], "optB88-vdW": [-9.3, -4.5, -1.3, 1.1], "HSE06-D3(BJ)": [-11.1, -6.0, -2.5, 0.0], "ωB97M-V": [-10.3, -5.4, -2.0, 0.4], "spread": [3.0, 2.4, 2.0, 1.8]}}, "log10_reverse_rate_constant_per_second": {"r²SCAN+rVV10": [8.9, 9.6, 10.0, 10.4], "rev-vdW-DF2": [9.1, 9.8, 10.2, 10.5], "optB88-vdW": [9.0, 9.6, 10.1, 10.4], "HSE06-D3(BJ)": [8.4, 9.1, 9.7, 10.0], "ωB97M-V": [7.6, 8.5, 9.1, 9.6], "spread": [1.5, 1.3, 1.1, 0.9]}, "desorption_of_its_by_product": {"log10_prefactor_per_second_at_250_C": 16.3, "arrhenius_activation_energy_eV_at_250_C": {"r²SCAN+rVV10": 0.38, "rev-vdW-DF2": 0.35, "optB88-vdW": 0.56, "HSE06-D3(BJ)": 0.45, "ωB97M-V": 0.44}, "log10_rate_constant_per_second": {"r²SCAN+rVV10": [11.7, 12.6, "at once", "at once"], "rev-vdW-DF2": [12.1, 13.0, "at once", "at once"], "optB88-vdW": [9.6, 10.9, 11.8, 12.4], "HSE06-D3(BJ)": [10.9, 12.0, 12.7, 13.1], "ωB97M-V": [11.0, 12.1, 12.7, "at once"], "spread": [2.5, 2.1, null, null]}}, "log10_chance_that_a_colliding_molecule_reacts_before_it_leaves": {"r²SCAN+rVV10": [-15.2, -13.0, -11.4, -10.3], "rev-vdW-DF2": [-16.1, -13.7, -12.0, -10.8], "optB88-vdW": [-10.1, -8.8, -7.9, -7.2], "HSE06-D3(BJ)": [-12.8, -11.0, -9.8, -8.8], "ωB97M-V": [-12.4, -10.7, -9.5, -8.6], "spread": [6.0, 4.9, 4.1, 3.6]}, "log10_rate_per_site_per_second_if_it_were_the_only_reaction": {"r²SCAN+rVV10": [-12.3, -8.9, -7.3, -6.2], "rev-vdW-DF2": [-12.0, -9.5, -7.9, -6.7], "optB88-vdW": [-9.3, -4.9, -3.8, -3.2], "HSE06-D3(BJ)": [-11.1, -6.9, -5.7, -4.8], "ωB97M-V": [-10.3, -6.6, -5.4, -4.6], "spread": [3.0, 4.6, 4.1, 3.5]}}, {"equation": "Ru(PhEt)(Et-chd) → Ru(PhEt)* + Et-chd (path 2 of 2)", "vibrations": "calculated and estimated", "over_its_transition_state_from_the_bound_molecule": {"log10_prefactor_per_second_at_250_C": 13.6, "log10_rate_constant_per_second": {"r²SCAN+rVV10": [-15.8, -10.2, -6.4, -3.6], "rev-vdW-DF2": [-14.8, -9.4, -5.7, -3.0], "optB88-vdW": [-12.8, -7.7, -4.3, -1.9], "HSE06-D3(BJ)": [-15.4, -9.9, -6.1, -3.4], "spread": [3.0, 2.5, 2.1, 1.7]}}, "log10_rate_per_site_per_second_if_it_were_the_only_reaction": {"r²SCAN+rVV10": [-15.8, -12.1, -10.4, -9.1], "rev-vdW-DF2": [-15.5, -12.8, -11.0, -9.6], "optB88-vdW": [-12.9, -8.1, -6.8, -6.1], "HSE06-D3(BJ)": [-15.4, -10.8, -9.2, -8.1], "spread": [2.9, 4.7, 4.2, 3.5]}}]}, "run_times": ["placing of the adsorbate's starts, by geometry alone: 6 s on 4 vCPUs (AMD EPYC).", "relaxations with a learned potential, and not DFT, 2 runs (142 atoms): 2 to 62 s each on one shared H100.", "anneals by molecular dynamics, and relaxations with a learned potential, and not DFT, 3 runs (122 to 142 atoms): 44 to 72 s each on one shared H100.", "search for poses with the learned potential PET-MAD-S 1.6.0 and D3 (142 atoms): 1,595 s on 16 vCPUs (Intel Xeon).", "r²SCAN+rVV10 relaxation, with the learned potential PET-MAD choosing the steps, 13 runs (103 to 142 atoms): 54 to 395 s each on 16 vCPUs (AMD EPYC, Intel Xeon).", "r²SCAN+rVV10 single point, with a search for lower electronic states, 11 runs (103 to 142 atoms): 43 to 479 s each on 16 vCPUs (AMD EPYC, Intel Xeon).", "r²SCAN+rVV10 relaxation of a molecule in the DFT code, with the learned potential PET-MAD choosing the steps (39 atoms): 101 s on 16 vCPUs (AMD EPYC).", "r²SCAN+rVV10 single point of a molecule in the DFT code, with a search for lower electronic states (39 atoms): 75 s on 16 vCPUs (AMD EPYC).", "search for the step's paths with the learned potential PET-MAD and D3(BJ) (142 atoms): 11,002 s on 16 vCPUs (Intel Xeon).", "first guesses at the step's saddles with the learned potential PET-MAD and D3(BJ) (142 atoms): 562 s on 16 vCPUs (Intel Xeon).", "searches for saddles and their ends with a learned potential, and not DFT, 3 runs (142 atoms): 45 to 724 s each on one shared H100.", "turning groups about their bonds, with no energies: 3 s on 4 vCPUs (Intel Xeon).", "checks of the proposed structures with the learned potential PET-MAD and D3(BJ) (142 atoms): 1,802 s on 8 vCPUs (AMD EPYC).", "r²SCAN+rVV10 search for saddles and their ends in the DFT code, with the learned potential PET-MAD choosing the steps (142 atoms): 5,300 s on 32 vCPUs (AMD EPYC).", "r²SCAN+rVV10 search for saddles and their ends in the DFT code, with the learned potential PET-MAD choosing the steps, 3 runs (142 atoms): 2,730 to 4,632 s each on 16 vCPUs (Intel Xeon).", "r²SCAN+rVV10 relaxation of a molecule in the DFT code, with the learned potential PET-MAD choosing the steps, 2 runs (20 atoms): 89 to 90 s each on 8 vCPUs (Intel Xeon).", "r²SCAN+rVV10 single point of a molecule in the DFT code, with a search for lower electronic states, 2 runs (20 atoms): 143 to 184 s each on 8 vCPUs (Intel Xeon).", "rev-vdW-DF2 single point of a molecule in the DFT code, with a search for lower electronic states (39 atoms): 22 s on 16 vCPUs (AMD EPYC).", "optB88-vdW single point of a molecule in the DFT code, with a search for lower electronic states (39 atoms): 99 s on 16 vCPUs (Intel Xeon).", "HSE06-D3(BJ) single point of a molecule in the DFT code, with a search for lower electronic states, 3 runs (20 to 39 atoms): 45 to 322 s each on 16 vCPUs (Intel Xeon).", "ωB97M-V single point of a molecule in the DFT code, with a search for lower electronic states, 2 runs (20 to 39 atoms): 232 to 782 s each on 16 vCPUs (Intel Xeon).", "rev-vdW-DF2 single point of a molecule in the DFT code, with a search for lower electronic states, 2 runs (20 atoms): 69 to 92 s each on 8 vCPUs (Intel Xeon).", "optB88-vdW single point of a molecule in the DFT code, with a search for lower electronic states, 2 runs (20 atoms): 65 to 89 s each on 8 vCPUs (Intel Xeon).", "rev-vdW-DF2 single point, with a search for lower electronic states, 4 runs (103 to 142 atoms): 82 to 170 s each on 16 vCPUs (Intel Xeon).", "optB88-vdW single point, with a search for lower electronic states, 4 runs (103 to 142 atoms): 59 to 167 s each on 16 vCPUs (AMD EPYC, Intel Xeon).", "HSE06-D3(BJ) single point, with a search for lower electronic states, 4 runs (103 to 142 atoms): 294 to 767 s each on 16 vCPUs (Intel Xeon).", "ωB97M-V single point, with a search for lower electronic states, 3 runs (103 to 142 atoms): 1,274 to 2,752 s each on 16 vCPUs (Intel Xeon).", "rev-vdW-DF2 single points on 4 structures in the DFT code, with a search for lower electronic states (142 atoms): 720 s on 16 vCPUs (Intel Xeon).", "optB88-vdW single points on 4 structures in the DFT code, with a search for lower electronic states (142 atoms): 677 s on 16 vCPUs (Intel Xeon).", "HSE06-D3(BJ) single points on 4 structures in the DFT code, with a search for lower electronic states (142 atoms): 3,381 s on 16 vCPUs (Intel Xeon).", "a run of the DFT code that needed more memory (122 atoms): 2,159 s on 16 vCPUs (Intel Xeon).", "ωB97M-V single points on 4 structures in the DFT code, with a search for lower electronic states (142 atoms): 3,395 s on 32 vCPUs (AMD EPYC).", "search for the lowest product with the learned potential PET-MAD and D3(BJ) (142 atoms): 939 s on 16 vCPUs (AMD EPYC).", "r²SCAN+rVV10 search near a path's top in the DFT code, with the learned potential PET-MAD choosing the steps (142 atoms): 1,060 s on 16 vCPUs (Intel Xeon).", "r²SCAN+rVV10 force constants by finite differences in the DFT code, 18 runs (39 to 142 atoms): 88 to 2,854 s each on 16 vCPUs (AMD EPYC, Intel Xeon).", "r²SCAN+rVV10 force constants by finite differences in the DFT code (20 atoms): 709 s on 8 vCPUs (AMD EPYC)."]}